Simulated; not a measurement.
{"formula": "FrTiI3", "space_group": "C2/m", "property": "magnetic ordering temperature, exchange couplings and magnons", "method": {"name": "r²SCAN+U+rVV10 (U = 1.4 eV on Ti) fit to collinear orders' energies, with a classical Monte Carlo", "program": "The DFT code and UppASD 6.0.2", "known_error": "On oxides and fluorides with a U it was mostly too low, and came within a quarter of the measured ordering temperature for 7 of 9 in our first test but only 1 of 11 in a second, where it gave 0.1 to 2 times the measured one, and it was far too high for a ferromagnetic iodide."}, "notes": ["These values belong to the calculated collinear order, which may well not be the real one, and another order would have others.", "The couplings are from the energies of collinear orders, with the relaxed crystal held. 11 runs were made, in cells of up to 40 atoms. The k-meshes have 8 to 18 points.", "The model leaves out anisotropy, which can hold a collinear order against a small gain.", "The Curie–Weiss temperature is much rougher than an ordering temperature, and can have the wrong sign where couplings compete.", "A coupling's neighbours are the number of such pairs that an atom of its first site has, on average.", "With the same couplings, quantum spins S would have mean-field and Curie–Weiss temperatures (S + 1)/S times as large as these classical ones.", "With a U the couplings and magnons may still be too strong. Classical spins order too low, which can hide that in the temperature.", "An element's sites are numbered as they come in the structure.", "The values leave out spin–orbit coupling.", "The remaining notes are on the crystal's structure and ground state.", "The crystal's structure is within 0.1 Å of space group P6_3/mmc.", "Nearly all the compounds of Fr from which the hull is built are copies of like elements' compounds, so a missing competing phase is likelier than usual.", "In our tests on five chlorides and bromides, the gap in r²SCAN with a U was up to 1.5 eV too narrow.", "r²SCAN+U+rVV10 can choose the wrong magnetic order, or give one to a crystal that really has none.", "With a U, an order of the d orbitals can distort a crystal far more than it really does."], "caution": "Some of these results are doubtful; see the notes after them.", "structure": {"cell": {"a": 14.255, "b": 8.222, "c": 6.936, "beta": 90.25}, "sites": [["Fr", "4i", 0.3328, 0, 0.2506], ["Ti", "2a", 0, 0, 0], ["Ti", "2c", 0, 0, 0.5], ["I", "4i", 0.1659, 0, 0.7522], ["I", "8j", 0.082, 0.2494, 0.2522]], "relaxed_in": "r²SCAN+U+rVV10 (U = 1.4 eV on Ti)", "starting_structure": "a guess, made by putting other elements into another crystal's structure, with its cell estimated from like compounds, by learned potentials and a fit to DFT's volumes"}, "values": {"neel_temperature_K": null, "mean_field_temperature_K": null, "curie_weiss_temperature_K": -64, "model_keeps_the_order": false, "magnon_bandwidth_meV": null, "mean_spins_with_what_they_induce_μB": {"Ti1": 2.0, "Ti2": 2.0}, "chief_couplings": [{"pair": "Ti1–Ti2", "distance_Å": 3.47, "neighbours": 2, "spins": "parallel", "J_meV": -20.7}, {"pair": "Ti1–Ti1", "distance_Å": 6.94, "neighbours": 2, "spins": "parallel", "J_meV": -1.1}, {"pair": "Ti1–Ti1", "distance_Å": 8.22, "neighbours": 2, "spins": "opposed", "J_meV": -0.37}, {"pair": "Ti2–Ti2", "distance_Å": 6.94, "neighbours": 2, "spins": "parallel", "J_meV": 26.2}]}, "ground_state": {"method": "r²SCAN+U+rVV10", "program": "dft", "energy_above_hull_meV_per_atom": 0, "magnetic_order": "antiferromagnetic", "kind_of_order_is_decided_in_this_method": false}, "notes_on_the_results": {"notes": ["They are fitted to E = −Σ J e·e over pairs of unit vectors, so a positive J favours parallel spins. There are 5 couplings, out to 8.2 Å, which take in those of longer bonds. Of the couplings, 1 is too small to tell from none, and taken as none. The fit misses the energies by 0.19 meV per spin, where those energies span 46 meV per spin. One of the orders lies 41 meV per spin below the calculated order.", "All of one atom's couplings add up to: Ti1 −42.7, Ti2 +11.0 meV. In such a sum each counts as positive where it favours this order. In the model, parallel spins lie 0.37 meV per spin above this order, with the structure held.", "Cooled in UppASD, the model ends in a spiral or canted state, 41 meV per spin below this order. In that state the Ti1–Ti2 pairs at 3.47 Å that are parallel in this order have a mean cosine of −1.00.", "In a classical Monte Carlo (UppASD) the cooled state orders at 29 K, against 289 K in mean field. Since that state isn't the collinear order that was calculated, neither of its temperatures is given as a value. Its couplings of over a twentieth of the strongest join the spins only into chains. The Monte Carlo's figure then rests on what little holds the order together, and on the shape of the sample that was simulated, so it isn't given as a value. Whether and where the real crystal orders would also depend on quantum fluctuations and on the anisotropy, which is left out.", "The remaining notes are on the crystal's structure and ground state.", "The crystal's relaxation began in space group P6_3/mmc with 10 atoms in the primitive cell, and didn't keep that symmetry.", "The magnetic order is undecided, since the lowest states are too close to rank with confidence.", "The gap depends on the order: in r²SCAN+U+rVV10 and on the same k-points, another state, with a net moment of 2.0 μB per formula unit, has a gap that is 0.13 eV narrower."]}, "run_times": {"this_property": ["r²SCAN+U+rVV10 single point, 9 runs (spin-polarised): from 73 s to 15 min (both of those: 20 atoms, 18 k-points) on 16 vCPUs (Intel Xeon), summing to 65 min.", "r²SCAN+U+rVV10 single point, 2 runs (40 atoms, spin-polarised): 15 min (12 k-points) and 22 min (8 k-points) on 32 vCPUs (Intel Xeon).", "r²SCAN+U+rVV10 single point, with its SCF unconverged, 2 runs (40 atoms, spin-polarised): 13 min (8 k-points) and 14 min (12 k-points) on 16 vCPUs.", "UppASD, classical Heisenberg Monte Carlo temperature scan with the model's ground state (4 spins and 10 couplings per cell, supercells of some thousands of spins): 29 s on 16 vCPUs (Intel Xeon).", "Together these used 45 vCPU-hours."]}}